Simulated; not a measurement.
{"formula": "PdPt2Ag", "space_group": "R-3m", "property": "optical response and colour of a metal", "method": {"name": "r²SCAN", "program": "dft", "known_error": "In our tests on 21 metals, its reflectance near 633 nm missed the measured one by 4 percentage points in the median, but by 19 to 28 in copper, TiN and AuAl₂, and in an earlier test by 38 in VN."}, "notes": ["The spectrum is that of independent particles, without local fields or spin–orbit coupling. The free electrons' damping isn't calculated, but taken as 0.1 eV. The transitions between bands are smeared by 0.1 eV, and their lifetimes, which would smooth peaks and dips, are left out.", "A reflectance is a flat surface's at normal incidence, and the colour is that of its mirror reflection in daylight. They and ε are means over polarisations. The film is free-standing and has that mean ε, and the sunlight is AM1.5G. The sphere is far smaller than the wavelength, and a value for a range is a mean over photon energy.", "r²SCAN puts the filled d bands of Ag too high, so any transitions from them begin too low, in a true metal by some tenths of an eV. These are the figures of the magnetic order that is given, and can change much with that order. The plasma energy and colour can be far off if the moments are false.", "The lowest plasmon is taken as the first energy at which ε₁ rises through zero with an ε₂ under 2, or under 5 if that zero is sharp.", "The remaining notes are on the crystal's structure and ground state.", "r²SCAN can give a metal moments that are too large, or that the real one lacks, and can choose the wrong order."], "caution": "The crystal's structure or ground state is in some doubt; see the notes after the results.", "values": {"unscreened_plasma_energy_of_free_electrons_eV": 6.42, "least_unscreened_plasma_energy_over_polarisations_eV": 4.03, "polarisation_of_plasmon_and_onset": "across c", "lowest_plasmon_eV": null, "interband_onset_eV": null, "reflectance_percent": {"450 nm": 63, "550 nm": 67, "633 nm": 70, "650 nm": 71}, "permittivity_at_633_nm": {"ε1": -14, "ε2": 18}, "interband_ε2": {"0.5 eV": 106, "0.75 eV": 74, "1 eV": 38, "1.25 eV": 29, "1.5 eV": 23, "2 eV": 17, "3 eV": 11, "5 eV": 4.9}, "plasmonic_quality_−ε1/ε2_at_633_nm": 0.76, "colour_CIELAB": {"L*": 85, "a*": 1, "b*": 4, "C*": 4}, "sunlight_absorbed_by_an_opaque_piece_percent": 26, "daylight_through_a_10_nm_film_percent": 24, "width_of_hyperbolic_range_eV": 0.0, "absorption_of_a_small_sphere_in_water_um2_per_um3": {"400 to 700 nm": 16, "700 to 1350 nm": 3.0}, "mean_interband_ε2_from_800_to_2500_nm": 50}, "structure": {"cell": {"a": 2.767, "c": 28.184}, "sites": [["Pd", "3a", 0, 0, 0], ["Pt", "6c", 0, 0, 0.2515], ["Ag", "3b", 0, 0, 0.5]], "relaxed_in": "r²SCAN", "starting_structure": "a calculated one from the Alexandria database"}, "ground_state": {"method": "r²SCAN", "program": "dft", "energy_above_hull_meV_per_atom": 15, "magnetic_order": "ferromagnetic", "kind_of_order_is_decided_in_this_method": false}, "notes_on_the_results": {"notes": ["The free electrons' plasma energy is 6.42 eV (7.3 across c and 4.0 along c). The plasmon is given for light polarised across c, where the crystal conducts best. That polarisation's ε₁ first rises through zero at 7.00 eV, but with an ε₂ of 3.6 that is too damped to count as a plasmon. With such a loss a zero counts only if its width is under a fifth of its energy, and this one's width is 6.31 eV. That polarisation has no plasmon up to 24 eV.", "For light polarised across c, the ε₂ of the transitions between bands is already over 1 at 0.3 eV, the lowest energy that is looked at, so no onset is given.", "At 633 nm, depending on the polarisation, it reflects 71% across c and 67% along c, a contrast of 4 points.", "The absorption of a small sphere of it in water has no strong, clear peak between 0.5 and 5 eV, but rises to 99 μm² per μm³ by 5 eV. The sphere's plasmon needs ε₁ near −3.5 and a small ε₂.", "From 5.99 eV to 7.00 eV, ε₁ is negative for one polarisation and positive for another, and that is the widest of several such stretches. But to count as hyperbolic it has to be larger in size than ε₂ in both, and no such range is 0.05 eV wide. Within that stretch it comes nearest at 6.56 eV, where ε is −0.28 + 4.1i across c and 0.30 + 4.0i along c.", "The remaining notes are on the crystal's structure and ground state.", "The magnetic order is undecided, since the lowest states are too close to rank with confidence."]}, "run_times": {"this_property": ["r²SCAN single point with independent-particle optics (4 atoms, 3,456 k-points, 75 bands, k·p interpolation between the k-points, spin-polarised): 61 s on 16 vCPUs (AMD EPYC)."]}}